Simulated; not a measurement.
{"formula": "C8H8Cd2N16", "space_group": "P2_1/c", "property": "relaxed structure and formation energy", "method": {"name": "r²SCAN+rVV10", "program": "dft", "known_error": "On molecular and organic crystals with hydrogen in our tests, none with a Hubbard U, it put 14 formation energies 0.1 eV per atom below their measured enthalpies, and made volumes 5% too small, on average. Its competing phases and elements may have used any of our builds. Put on one zero, their energies agreed within 0.13 meV per atom in nine of ten, but about one magnetic run in fifty ended in another state."}, "notes": ["The hull is built from a list of measured and predicted phases of these elements, in the same method. Most of those were relaxed by a learned potential and then loosely by DFT, which in a few left the potential's cell as it was.", "The formation energy leaves out zero-point energy, which matters with so much hydrogen, and in our tests those of compounds rich in N–H bonds lay 0.06 to 0.19 eV per atom below their measured enthalpies.", "An organic compound can lie far above the hull and still keep, since its bonds change only over high barriers.", "The groups are judged by their atoms' distances, and leave out bonds to metals.", "A label such as C1 counts that element's sites, in the structure's order.", "The formation energy is relative to hcp Cd, graphite, N₂ molecules and H₂ molecules.", "Our list of phases has no other structure of this formula, so none was compared.", "The gap in r²SCAN+rVV10 is typically 20 to 30% too narrow, by our tests."], "structure": {"cell": {"a": 8.612, "b": 8.535, "c": 13.141, "beta": 129.68}, "sites": [["Cd", "4e", 0.13, 0.189, 0.1336], ["C", "4e", 0.0156, 0.5858, 0.7425], ["C", "4e", 0.2155, 0.2204, 0.9209], ["C", "4e", 0.2314, 0.5938, 0.0961], ["C", "4e", 0.389, 0.7096, 0.6104], ["N", "4e", 0.0175, 0.5494, 0.6459], ["N", "4e", 0.0871, 0.018, 0.5529], ["N", "4e", 0.1257, 0.1933, 0.7927], ["N", "4e", 0.135, 0.1364, 0.9624], ["N", "4e", 0.2043, 0.73, 0.0333], ["N", "4e", 0.3655, 0.17, 0.4968], ["N", "4e", 0.4209, 0.5702, 0.2053], ["N", "4e", 0.4775, 0.1969, 0.2855], ["H", "4e", 0.1173, 0.5336, 0.8397], ["H", "4e", 0.4618, 0.162, 0.4777], ["H", "4e", 0.4376, 0.1771, 0.5948], ["H", "4e", 0.4292, 0.5974, 0.5955]], "relaxed_in": "r²SCAN+rVV10", "before_relaxation": {"source": "a measured one from the Crystallography Open Database", "space_group": "P2_1/c", "cell": {"a": 8.588, "b": 8.838, "c": 13.081, "beta": 129.91}, "sites": [["Cd", "4e", 0.1254, 0.1866, 0.1321], ["C", "4e", 0.017, 0.5815, 0.7445], ["C", "4e", 0.2122, 0.214, 0.919], ["C", "4e", 0.2349, 0.5918, 0.0967], ["C", "4e", 0.3882, 0.7137, 0.6154], ["N", "4e", 0.0141, 0.542, 0.6462], ["N", "4e", 0.088, 0.0199, 0.5507], ["N", "4e", 0.1189, 0.1901, 0.7889], ["N", "4e", 0.1382, 0.1292, 0.963], ["N", "4e", 0.2013, 0.7276, 0.0378], ["N", "4e", 0.3616, 0.1792, 0.495], ["N", "4e", 0.4256, 0.5653, 0.202], ["N", "4e", 0.4727, 0.1931, 0.2852], ["H", "4e", 0.1045, 0.5386, 0.829], ["H", "4e", 0.4039, 0.1274, 0.4614], ["H", "4e", 0.4128, 0.1642, 0.5762], ["H", "4e", 0.4187, 0.6186, 0.602]]}}, "values": {"formation_energy_eV_per_atom": 0.009, "energy_above_hull_meV_per_atom": 162, "cohesive_energy_eV_per_atom": 4.69, "band_gap_eV": 1.86, "gap_is_direct": true, "least_direct_gap_eV": 1.86, "density_g_per_cm3": 2.47, "volume_Å3_per_atom": 10.93, "magnetic_order": "none", "covalent_groups_of_non_metals_per_formula_unit": {"C2H3N4": 2, "C4H2N8": 1}, "dimensions_of_bonding": 3, "is_polar": false, "nearest_neighbours_Å": {"N–H": 1.01, "C–H": 1.08, "N–N": 1.27, "C–N": 1.32, "Cd–N": 2.3}, "neighbours": {"Cd": "6 N (5 at 2.30 to 2.35 and 1 at 2.65 Å) [CdN₆ octahedron, uneven bonds, angles 65 to 110°; 2 more N at 3.16 to 3.25 Å]", "C1 and C4": "1 H at 1.08 Å and 2 N at 1.32 to 1.35 Å (N–C–N 112 to 113°)", "C2 and C3": "3 N at 1.33 to 1.38 Å", "N1, N4 and N8": "1 C at 1.32 to 1.35 Å, 1 N at 1.35 to 1.38 Å (C–N–N 106 to 107°) and 1 Cd at 2.30 to 2.32 Å", "N2": "1 N at 1.27 Å, 1 C at 1.37 Å (N–N–C 114°) and 1 Cd at 2.65 Å", "N3 and N5": "2 C at 1.33 to 1.36 Å (102 to 103° apart) and 1 Cd at 2.34 to 2.35 Å", "N6": "2 H at 1.01 Å (113° apart) and 1 C at 1.38 Å", "N7": "1 C at 1.33 Å and 1 N at 1.35 Å (C–N–N 105°)", "H1 and H4": "1 C at 1.08 Å", "H2 and H3": "1 N at 1.01 Å, facing 1 N at 2.54 to 2.63 Å (N–H···N 142 to 150°)"}, "lowest_mixture_of_other_formulas": [{"formula": "C3H6N6", "space_group": "P2_1/c", "share_of_atoms": 0.588, "formation_energy_eV_per_atom": -0.23}, {"formula": "CdCN2", "space_group": "R-3m", "share_of_atoms": 0.235, "formation_energy_eV_per_atom": -0.051, "structure_is_from": "the Materials Project"}, {"formula": "N2", "space_group": "P4_2/mnm", "share_of_atoms": 0.118, "formation_energy_eV_per_atom": -0.047, "structure_is_from": "the Materials Project"}, {"formula": "C", "share_of_atoms": 0.059}], "energy_above_that_mixture_meV_per_atom": 162}, "measured": ["Measured at an unlisted temperature: a = 8.588 Å, b = 8.838 Å, c = 13.081 Å and β = 129.91° (Yin et al., Inorganic Chemistry, 2009; COD 4303644). The relaxed volume is 2.4% smaller. In the measured cell, the relaxed fractional coordinates put every atom but H within 0.09 Å of its measured place, and every H within 0.50 Å. A measured place of H is often rough, above all where it was found with X-rays, which hardly see H and put it too near the atom that it is bonded to.", "Measured: volume 11.20 Å³/atom (293 K, diffraction)."], "notes_on_the_results": {"notes": ["DFT reaches this structure both by itself and after a learned potential has taken the relaxation's first steps. No distortion of lower symmetry was looked for, except any that an order of spins or orbitals brings, so the crystal may be unstable against one.", "The relaxed crystal is itself among the listed phases, and the Materials Project or the COD lists a sample in its space group.", "No moments survive from a start with parallel spins.", "The band gap is direct, at Γ."]}, "run_times": {"relaxation_and_ground_state": ["The learned potential PET-MAD, first guess at the structure, which DFT may not use (68 atoms): 23 s on 4 vCPUs (Intel Xeon).", "r²SCAN+rVV10 single point, 3 runs (68 atoms): from 14 s (12 k-points, spin-polarised) to 19 s (54 k-points) on 16 vCPUs (AMD EPYC), summing to 49 s.", "r²SCAN+rVV10 relaxation, 2 runs (68 atoms): 28 s (8 k-points, 13 steps) and 32 s (12 k-points, 12 steps) on 16 vCPUs (AMD EPYC).", "r²SCAN+rVV10 single point with band energies, 2 runs (68 atoms, 18 k-points): 11 s (bands at 5 k-points) and 37 s (bands at 59 k-points) on 16 vCPUs (AMD EPYC).", "Together these used 43 vCPU-minutes."]}}